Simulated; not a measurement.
{"formula": "VW2Ir3", "space_group": "Pmmm", "property": "relaxed structure and formation energy", "method": {"name": "r²SCAN", "program": "dft", "known_error": "On alloys and other crystals with few anions or none in our tests, it missed measured formation enthalpies by 0.05 eV per atom and volumes by 1.5% on average. Its competing phases and elements may have used any of our builds. Put on one zero, their energies agreed within 0.13 meV per atom in nine of ten, but about one magnetic run in fifty ended in another state."}, "notes": ["A learned potential took the relaxation's first steps, and DFT finished it. No distortion of lower symmetry was looked for, except any that an order of spins or orbitals brings, so the crystal may be unstable against one.", "The values with spin–orbit coupling rest on a further run, with no atom moved. All the others leave it out.", "The hull is built from a list of measured and predicted phases of these elements, in the same method. Most of those were relaxed by a learned potential and then loosely by DFT, which in a few left the potential's cell as it was.", "In our tests the cohesive energies of 22 transition metals missed by 0.4 eV per atom on average, and a compound carries its elements' errors in proportion.", "The states at the Fermi level are averaged over about 0.1 eV.", "A label such as Ir1 counts that element's sites, in the structure's order.", "The formation energy is relative to bcc V, bcc W and fcc Ir.", "Our list of phases has no other structure of this formula, so none was compared."], "values": {"formation_energy_eV_per_atom": -0.378, "energy_above_hull_meV_per_atom": 25, "cohesive_energy_eV_per_atom": 7.37, "band_gap_eV": 0.0, "states_at_fermi_level_per_eV_per_atom": 0.57, "unenhanced_sommerfeld_coefficient_mJ_per_K2_per_mol_of_atoms": 1.34, "density_g_per_cm3": 18.99, "volume_Å3_per_atom": 14.5, "magnetic_order": "none", "formation_energy_with_spin_orbit_eV_per_atom": -0.369, "band_gap_with_spin_orbit_eV": 0.0, "states_at_fermi_level_with_spin_orbit_per_eV_per_atom": 0.59, "dimensions_of_bonding": 3, "is_polar": false, "nearest_neighbours_Å": {"Ir–Ir": 2.69, "V–W": 2.71, "W–Ir": 2.73}, "neighbours": {"V": "2 W at 2.71 Å, 8 Ir at 2.72 Å and 2 V at 2.75 Å [cuboctahedron]", "W": "1 V at 2.71 Å, 8 Ir (4 at 2.73 and 4 at 2.75 Å) and 3 W (2 at 2.75 and 1 at 2.81 Å) [cuboctahedron]", "Ir1": "8 W at 2.75 Å and 4 Ir (2 at 2.75 and 2 at 2.77 Å) [cuboctahedron]", "Ir2": "4 Ir (1 at 2.69, 2 at 2.75 and 1 at 2.77 Å), 4 V at 2.72 Å and 4 W at 2.73 Å [cuboctahedron]"}, "lowest_mixture_of_other_formulas": [{"formula": "WIr", "space_group": "Pmma", "share_of_atoms": 0.667, "formation_energy_eV_per_atom": -0.301, "structure_is_from": "the Materials Project"}, {"formula": "VIr", "space_group": "Cmmm", "share_of_atoms": 0.333, "formation_energy_eV_per_atom": -0.605, "structure_is_from": "the Materials Project"}], "energy_above_that_mixture_meV_per_atom": 25}, "structure": {"cell": {"a": 2.754, "b": 3.842, "c": 8.225}, "sites": [["V", "1a", 0, 0, 0], ["W", "2q", 0, 0, 0.329], ["Ir", "1h", 0.5, 0.5, 0.5], ["Ir", "2t", 0.5, 0.5, 0.1634]], "relaxed_in": "r²SCAN", "before_relaxation": {"source": "a calculated one from the Alexandria database", "space_group": "Pmmm", "cell": {"a": 2.764, "b": 3.889, "c": 8.268}, "sites": [["V", "1a", 0, 0, 0], ["W", "2q", 0, 0, 0.3296], ["Ir", "1h", 0.5, 0.5, 0.5], ["Ir", "2t", 0.5, 0.5, 0.1636]]}}, "notes_on_the_results": {"notes": ["No lower state came from starting with parallel or opposed spins."]}, "run_times": {"relaxation_and_ground_state": ["The learned potential PET-OMat, first guess at the structure, which DFT may not use (6 atoms): 7 s on 4 vCPUs (AMD EPYC).", "r²SCAN single point, 13 runs: from 7 s (6 atoms, 440 k-points, light settings) to 32 s (12 atoms, 224 k-points, spin-polarised, light settings) on 4 vCPUs, summing to 3.6 min.", "r²SCAN relaxation (6 atoms, 420 k-points, 5 steps): 22 s on 4 vCPUs (AMD EPYC).", "r²SCAN relaxation (6 atoms, 990 k-points, 4 steps): 11 s on 16 vCPUs (AMD EPYC).", "r²SCAN single point with band energies (6 atoms, 480 k-points, bands at 422 k-points): 10 s on 16 vCPUs (AMD EPYC).", "r²SCAN single point with density of states (6 atoms, 216 k-points, 1,728-point k-mesh for the density of states): 15 s on 4 vCPUs (AMD EPYC).", "r²SCAN+SOC single point with density of states (6 atoms, 216 k-points, 1,728-point k-mesh for the density of states): 21 s on 16 vCPUs (AMD EPYC).", "Together these used 29 vCPU-minutes."]}}